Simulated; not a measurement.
{"formula": "Y5BiSe4", "space_group": "C2/m", "property": "Bader charges", "method": {"name": "r²SCAN+rVV10, with Bader's analysis of the density", "program": "our DFT code", "known_error": "In our tests on over 100 crystals, our DFT code's and VASP's mean charges of an element differed by 0.01 e in the median, and by about 0.3 e at most, in perchlorates, where our DFT code's match a calculation with all the electrons."}, "notes": ["A Bader charge is not an oxidation state: in a salt it's usually smaller, and in an alloy it also counts how the atoms share the space.", "Our own script averages the atoms' charges, and gives any maximum of the density on a bond between two like atoms of a non-metal or metalloid to those atoms.", "Electrons between the atoms, as in an electride, count as an atom's unless the density has a maximum there.", "The values leave out spin–orbit coupling."], "values": {"mean_charges_e": {"Y": 1.68, "Bi": -1.74, "Se": -1.67}, "mean_basin_volumes_Å3": {"Y": 16.4, "Bi": 40.3, "Se": 32.1}}, "structure": {"cell": {"a": 13.683, "b": 4.151, "c": 10.118, "beta": 119.27}, "sites": [["Y", "2a", 0, 0, 0], ["Y", "4i", 0.2063, 0, 0.8145], ["Y", "4i", 0.3933, 0, 0.6108], ["Bi", "2c", 0, 0, 0.5], ["Se", "4i", 0.2041, 0, 0.2952], ["Se", "4i", 0.4044, 0, 0.103]], "relaxed_in": "r²SCAN+rVV10", "starting_structure": "a calculated one from the Alexandria database"}, "ground_state": {"method": "r²SCAN+rVV10", "program": "our DFT code", "energy_above_hull_meV_per_atom": 22, "magnetic_order": "none"}, "run_times": {"this_property": ["Our DFT code, r²SCAN+rVV10 single point with Bader charges (10 atoms, 400 k-points): 18 s on 16 vCPUs (AMD EPYC)."]}}